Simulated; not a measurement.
{"formula": "La2Cr3O12", "space_group": "Fddd", "property": "lattice thermal conductivity", "of": {"temperature_K": 300}, "method": {"name": "the phonons' Boltzmann equation with three-phonon, four-phonon and isotope scattering, and wave-like tunnelling between branches, on forces from r²SCAN", "program": "The DFT code, phono3py 4.13 and FourPhonon 1.3, with our own scripts for the force constants", "known_error": "In our tests near 300 K, some in PBEsol, crystals that were too anharmonic for this method or had imaginary modes came out at 0.3 to 4 times the measured value."}, "notes": ["The crystal is taken as perfectly ordered, and any mixing of its elements on one kind of site, as in a solid solution, would usually lower the conductivity, and greatly if their masses differ widely.", "An element's sites are numbered in the order in which the structure lists them.", "Wavevectors q are in the reciprocal axes of the conventional cell.", "The remaining notes are on the crystal's structure and ground state.", "In a chromate or an alkali metal's vanadate, the gap in r²SCAN can be too wide, as four were by 15 to 23% in our tests."], "caution": "Some of these results are doubtful; see the notes after them.", "structure": {"origin_choice": 2, "cell": {"a": 6.494, "b": 10.489, "c": 31.517}, "sites": [["La", "16g", 0.125, 0.125, 0.2961], ["Cr", "8a", 0.125, 0.125, 0.125], ["Cr", "16g", 0.125, 0.125, 0.4613], ["O", "32h", 0.019, 0.2847, 0.3448], ["O", "32h", 0.0243, 0.2881, 0.6823], ["O", "32h", 0.0398, 0.2881, 0.0101]], "relaxed_in": "r²SCAN", "starting_structure": "a guess, made by putting other elements into another crystal's structure, and relaxing or resizing it with learned potentials"}, "values": {"conductivity_W_per_m_K": null}, "ground_state": {"method": "r²SCAN", "program": "dft", "energy_above_hull_meV_per_atom": 0, "magnetic_order": "none"}, "notes_on_the_results": {"notes": ["The conductivity isn't settled, since the calculation gives its phonons a mean width of 20.0% of their frequencies, counting none as over 100%, which is too wide for the method, whose limit is 8%. That width may be the method's error, since the crystal has stiff bonds, with phonons up to 1027 cm⁻¹, and where such bonds swing, as in a molecular ion, this method can overstate four-phonon scattering. Without four-phonon scattering, whose calculated rates are unsure once they are so high, the mean width would be 4.6%. The fitted force constants give no imaginary phonon.", "The solution itself came to 0.76 W/(m K), as a mean over directions. That and the figures below may be far off, and count as no values. In our tests, crystals that were too anharmonic mostly came out at 0.4 to 0.9 times their measured conductivities, but CuI at 4 times. The force constants were fitted to the forces in 44 randomly displaced supercells, with Born charges found by perturbation theory with r²SCAN.", "By direction, the solution came to 0.92 W/(m K) along a, 0.72 along b and 0.65 along c.", "The heat capacity is 1.92 MJ/(m³ K). In displacements as large as classical thermal motion's, the cubic forces are 14% of the harmonic ones. The strongest bonds set that figure, which says little of a loosely held atom. Over all the modes, most of which carry little heat, the phonons' widths are on average 20.0% of their frequencies, and would be 4.6% without four-phonon scattering. Four-phonon collisions make 45% of the scattering of those that carry the heat.", "Half of the heat is carried by phonons below 64 cm⁻¹, and nine tenths below 359, in a spectrum that reaches 1027 and whose widest gap runs from 489 to 834. Half is carried by free paths of over 1.3 nm, in modes that hold 2.4% of the heat capacity. Half is carried by phonons that are faster than 2.0 km/s, and half by those that live longer than 0.79 ps. These medians follow whichever modes still carry the heat, so more scattering can raise them.", "By frequency, in steps of 50 cm⁻¹ from zero, the shares of the heat are 44, 13, 10, 13, 8, 1, 1, 3, 1 and 3%, with 3% above 500. By branch, counted from the lowest at each wavevector, the first 6 carry 18, 15, 9, 3, 1 and 1%, and the other 96 together 52%.", "These are the 8 modes with the largest shares of the heat on this mesh of 180 wavevectors, each with its number of equivalent wavevectors, its frequency, speed and lifetime, and their joint share: branch 1 at q = (0, 1/3, 2/3), ×4, 16 cm⁻¹, 3.5 km/s, 5.2 ps, 6.1%; branch 2 at q = (0, 1/3, 1/3), ×4, 25 cm⁻¹, 3.9 km/s, 1.9 ps, 3.7%; branch 2 at q = (0, 0, 1/3), ×2, 11 cm⁻¹, 3.1 km/s, 20 ps, 2.8%; branch 1 at q = (1/5, 2/3, 2/3), ×8, 37 cm⁻¹, 2.4 km/s, 2.6 ps, 1.9%; branch 3 at q = (1/5, 0, 1/3), ×4, 26 cm⁻¹, 2.3 km/s, 3.0 ps, 1.9%; branch 2 at q = (0, 1/3, 2/3), ×4, 21 cm⁻¹, 2.8 km/s, 3.6 ps, 1.8%; branch 1 at q = (0, 0, 1/3), ×2, 6 cm⁻¹, 1.7 km/s, 43 ps, 1.7%; branch 3 at q = (0, 0, 1/3), ×2, 14 cm⁻¹, 4.0 km/s, 6.8 ps, 1.6%. The modes nearest Γ also stand for the longer waves that the mesh misses, so their shares, and those of the lowest frequencies, depend on the mesh. The four-phonon rates are sampled at random, so the lifetime and share of a mode that is scattered mostly that way can be far off.", "It would be 75% higher without four-phonon scattering, the same with one isotope of each element, and 2% higher by relaxation times. Tunnelling between modes gives 64% of it, or 0.48 W/(m K), which is left out of the shares of the heat above. In grains of 100 nm, whose walls scatter every phonon, it is 0.75 W/(m K), or 99% as much. That includes 0.49 W/(m K) of tunnelling, which was calculated again with the walls' scattering added to the modes' widths. Of the heat in those grains, tunnelling aside, half is carried below 68 cm⁻¹ and nine tenths below 363, and the lowest three branches carry 41%. With tunnelling, the conductivity within such a grain is 0.91 W/(m K) along a, 0.71 along b and 0.64 along c. Tunnelling isn't calculated again for the mean values without four-phonon scattering and with one isotope of each element, but is held at 0.48 W/(m K).", "By the fitted force constants, the lowest optical mode at Γ is 18 cm⁻¹, with 97% of its kinetic energy on O (56% on O1 and 27% on O2); and the lowest mode of the waves that double the cell, at the zone-boundary point q = (0, 0, 1), is 17 cm⁻¹, moving the atoms mostly along a, with 44% of its kinetic energy on La, 33% on O (11% on O1 and 11% on O2) and 24% on Cr (17% on Cr2). Under 40 cm⁻¹ the fit can be off by tens of cm⁻¹, and can hide a weak instability. A mode can be low because its atoms are heavy, so these shares needn't show which atom is held most loosely.", "At 300 K its phonons are strongly damped. Heat then also shifts their frequencies, which is left out, and can change the value by a third or more. The widths and the four-phonon share may be too high, and the conductivity too low, since the crystal has stiff bonds, with phonons up to 1027 cm⁻¹, and where such bonds swing, as in a molecular ion, this method can overstate four-phonon scattering.", "In its harmonic spectrum, by frozen waves, a mode at Γ or on the zone's boundary is too soft, beside the calculation's noise, to be sure of its frequency or that it's real."]}, "run_times": {"this_property": ["Drawing of randomly displaced supercells: 3 s on 4 vCPUs (AMD EPYC).", "r²SCAN single point, 48 runs: from 11 s (102 atoms, 2 k-points) to 2.0 min (170 atoms, 6 k-points) on 16 vCPUs, summing to 23 min.", "r²SCAN DFPT permittivity and Born charges with their ground state (34 atoms, 35 k-points, further k-points of its own for the field's response): 28 s on 16 vCPUs (AMD EPYC).", "phono3py and FourPhonon, phonon Boltzmann transport with three-phonon scattering and randomly sampled four-phonon processes, after a fit of force constants to given forces (34 atoms, 180 three-phonon q-points): 8.1 min on 16 vCPUs (Intel Xeon).", "Together these used 8.3 vCPU-hours."]}}